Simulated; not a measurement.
{"formula": "Ca4AsPO", "space_group": "I4mm", "property": "point defect", "of": {"defect": "F on O's site"}, "method": {"name": "HSE06 supercell at one k-point, with the atoms held where r²SCAN left them after a search in PBEsol, and corrected for its size", "program": "VASP 6.6.1, with our DFT code for the band gap and the permittivities, and pydefect 0.10.1 for the correction"}, "notes": ["Charges from +1 to −1 were calculated, in a supercell of 49 atoms whose images lie 10.1 Å apart. There, at one mean-value k-point, away from Γ, VASP relaxed ten defect structures with PBEsol, and then, with r²SCAN, the best at each charge that the defect held. A relaxation stops, often at its first step in the second functional, once it is predicted to gain under 4 meV more in the first or 8 meV in the second, and that gain is counted. One that runs out of steps may have up to 50 meV left. The size correction (after Kumagai and Oba) uses a static permittivity of 21 to 24 by axis.", "Only the nearest neighbours are listed, so longer bonds may be left out.", "A shallow level's depth isn't the hybrid's own, since the model takes its mass and permittivity from the study in r²SCAN.", "The remaining notes are on the crystal's structure and ground state.", "The gap in r²SCAN is typically 20 to 30% too narrow, by our tests."], "caution": "Some of these results are doubtful; see the notes after them.", "structure": {"cell": {"a": 4.508, "c": 15.245}, "sites": [["Ca", "2a", 0, 0, 0], ["Ca", "2a", 0, 0, 0.3455], ["Ca", "4b", 0, 0.5, 0.1679], ["As", "2a", 0, 0, 0.8071], ["P", "2a", 0, 0, 0.5342], ["O", "2a", 0, 0, 0.164]], "relaxed_in": "r²SCAN", "starting_structure": "a calculated one from the Alexandria database"}, "values": {"host_band_gap_eV": 2.03, "stable_charges": [1, 0], "transition_levels": [{"charges": "+1/0", "above_valence_band_eV": 2.03, "below_conduction_band_eV": 0.0, "kind": "shallow donor"}]}, "ground_state": {"method": "r²SCAN", "program": "our DFT code", "energy_above_hull_meV_per_atom": 1, "magnetic_order": "none"}, "notes_on_the_results": {"notes": ["VASP then ran HSE06 on two of the defect's structures and on the perfect cell, with the atoms held. Those are the states that were stable in r²SCAN or might become so, and the hybrid hasn't tested any other charge. The valence-band top is the perfect cell's highest level, moved by r²SCAN's step from its k-point to the true top, and the gap of 2.0 eV is HSE06's by our DFT code.", "As the Fermi level rises through the gap, the defect's charge goes from +1 to 0. (+1/0) is shallow: no deeper state of its electron was found, and a hydrogen-like model with a calculated band mass of 0.32 free-electron masses binds it by under 0.01 eV. No negative state was found to be stable in the gap.", "Counting from the valence-band top, the study from r²SCAN's energies, in the same gap, has (+1/0) shallow, under 0.01 eV from the conduction-band bottom by a hydrogen-like model.", "At a charge of +1, it has 5 Ca at 2.31 to 2.57 Å, where O had 5 Ca at 2.26 to 2.50 Å.", "In HSE06 some of the charge is in a band at a charge of 0, so that state is left out.", "At a charge of −1 the extra electrons spread widely from each of the search's usual starting structures that settled in PBEsol, whose conduction band lies too low. So four distorted starting structures were relaxed again at a k-point where that band lies 0.49 eV higher. None gave a settled structure with those electrons localised in the gap. A DX centre isn't ruled out.", "These further numbers aren't settled. A state at a charge of 0 isn't counted, since some of the charge is in a band. If it is counted, then by HSE06's own states, at +1 and 0, (+1/0) lies 0.22 eV inside the conduction band. The energy of so spread an electron depends on the cell. At its one k-point, the perfect crystal's lowest empty level lies 0.45 eV above the conduction-band bottom, and the electron gains up to 0.12 eV by exchange with itself."], "on_the_method": {"known_error": "Twenty donors' levels were 0.13 eV from measured ones on average, but the eight deeper than 0.1 eV were 0.3 off and the worst 1.2."}}, "run_times": {"this_property": ["Our DFT code, r²SCAN single point (7 atoms, 75 k-points): 5 s on 4 vCPUs (Intel Xeon).", "Our DFT code, HSE06 single point with band energies (7 atoms, 75 k-points, bands at 1 k-point): 16 s on 16 vCPUs (AMD EPYC).", "Our DFT code, r²SCAN single point with band energies (7 atoms, 147 k-points, bands at 4 k-points): 6 s on 4 vCPUs (Intel Xeon).", "Our DFT code, r²SCAN DFPT Γ-point phonons, permittivity and Born charges with their ground state (7 atoms, 100 k-points, 600-point k-mesh for the density and further k-points of its own for the field's response): 45 s on 16 vCPUs (Intel Xeon).", "pydefect, finite-size charge corrections, 10 runs: 2 to 4 s each on 4 vCPUs, summing to 28 s.", "Its runs, timed or not, include those on the perfect crystal, and the semilocal search for the defect's structures."]}}